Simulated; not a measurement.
{"formula": "Sr2CoPdO6", "space_group": "P-1", "property": "orbital make-up of the electronic states", "method": {"name": "r²SCAN+U (U = 2.3 eV on Co), with Löwdin's projections of the states", "program": "our DFT code", "known_error": "In our tests on eleven compounds of Cr to Ni, VASP's U, which acts on other orbitals than our DFT code's, gave the d states 1 to 9 points more of the valence edge, in one made the lowest empty state another band's, and moved the d states' centre up by up to 0.4 eV and the anion's p down by up to 0.6 in the five where those were compared, while another choice of orbitals often changes a share by 10 to 60% of itself."}, "notes": ["Our DFT code projects the states on free atoms' orbitals, made orthogonal by Löwdin's method, and our own script averages over energy, so counts and shares are approximate.", "A shell's centre is the mean energy of the middle 80% of its filled states, over all its element's atoms, and its marks are the means around their 10% and 90% points. Its count includes its share of the bonds, so a formally empty shell has one too.", "What a shell has below the lowest energy that is counted, as in the 2s bands of N, O and F, is left out, so its count can be short.", "Energies are from the valence-band top, and states are counted down to −12 eV. A shell may have gaps between its marks, so its centre is a mean and needn't be a level. Weight in a distant band can pull a mark far out, and the centre too.", "The U lowers the filled states of the shell that it acts on and raises the empty ones, so these figures depend on its size.", "The shares of the highest filled and the lowest empty state are means over any states that are degenerate with them. Those within 0.3 eV can differ, since a flatter band nearby can outweigh that state.", "The rest of the states lies in shells that aren't named, such as most elements' outer s, or in no orbital, as between the atoms. Most metals' empty p shells aren't projected on, so their neighbours' counts and shares take in part of that weight.", "The empty d shell of Sr is projected on for the shares, and not for the counts.", "The d shell of Sr is wide enough to take in part of the neighbours' states, so its weight in the filled states can be too high.", "The remaining notes are on the crystal's structure and ground state.", "In our tests on oxides, the gap in r²SCAN with a U missed measured ones by 0.5 eV on average, and was about as often too wide as too narrow.", "r²SCAN+U can choose the wrong magnetic order, or give one to a crystal that really has none.", "With a U, an order of the d orbitals can distort a crystal far more than it really does."], "caution": "The crystal's structure or ground state is in some doubt; see the notes after the results.", "values": {"filled_shells": {"Co 3d": {"electrons_per_atom": 6.8, "centre_eV": -4.29, "lower_mark_eV": -6.7, "upper_mark_eV": -1.2}, "Pd 4d": {"electrons_per_atom": 7.8, "centre_eV": -4.0, "lower_mark_eV": -6.0, "upper_mark_eV": -0.5}, "O 2p": {"electrons_per_atom": 5.0, "centre_eV": -2.59, "lower_mark_eV": -5.6, "upper_mark_eV": -0.6}}, "shares_within_0.3_eV_of_the_valence_band_top_percent": {"O 2p": 68, "Pd 4d": 23, "Co 3d": 4, "Sr 4d": 3, "the rest": 3}, "shares_within_0.3_eV_of_the_conduction_band_bottom_percent": {"O 2p": 66, "Pd 4d": 17, "Co 3d": 11, "Sr 4d": 2, "the rest": 3}, "shares_of_the_highest_filled_state_percent": {"O 2p": 69, "Pd 4d": 23, "Co 3d": 4, "Sr 4d": 2, "the rest": 2}, "shares_of_the_lowest_empty_state_percent": {"O 2p": 65, "Pd 4d": 18, "Co 3d": 10, "Sr 4d": 3, "the rest": 4}}, "structure": {"cell": {"a": 5.487, "b": 5.543, "c": 9.724, "alpha": 77.01, "beta": 74.43, "gamma": 60.74}, "sites": [["Sr", "2i", 0.1356, 0.1163, 0.6204], ["Sr", "2i", 0.2642, 0.3095, 0.1443], ["Co", "1a", 0, 0, 0], ["Co", "1h", 0.5, 0.5, 0.5], ["Pd", "2i", 0.429, 0.3733, 0.7729], ["O", "2i", 0.1554, 0.5835, 0.6394], ["O", "2i", 0.2156, 0.6227, 0.923], ["O", "2i", 0.2211, 0.8669, 0.1413], ["O", "2i", 0.268, 0.1105, 0.8598], ["O", "2i", 0.367, 0.8511, 0.3999], ["O", "2i", 0.3883, 0.4021, 0.3629]], "relaxed_in": "r²SCAN+U (U = 2.3 eV on Co)", "starting_structure": "a calculated one from the Alexandria database"}, "ground_state": {"method": "r²SCAN+U", "program": "our DFT code", "energy_above_hull_meV_per_atom": 25, "magnetic_order": "antiferromagnetic"}, "notes_on_the_results": {"notes": ["The remaining notes are on the crystal's structure and ground state.", "The crystal's relaxation began in space group R-3m with 20 atoms in the primitive cell, and didn't keep that symmetry.", "The electrons with a U may settle in several states, and this is the lowest that a search found in this cell."]}, "run_times": {"this_property": ["Our DFT code, r²SCAN+U single point with density of states, 2 runs (40 atoms, 96 k-points, 360-point k-mesh for the density of states, spin-polarised): 9.9 to 13 min each on 16 vCPUs.", "Of these, the runs added for the analysis of the shells (methods run: r²SCAN+U) used 3.4 vCPU-hours.", "Of these, the runs added for the analysis of the band edges (methods run: r²SCAN+U) used 2.6 vCPU-hours.", "A calculation may also rest on runs that weren't added for it."]}}